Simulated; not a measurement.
{"material": "amorphous SiO₂/largely crystalline HfO₂ with an oxide layer of 75% Ta and 25% Sn", "family": "dipole layers between amorphous silica and largely crystalline hafnia", "design": {"dopant": "Ta", "codopant": "Sn", "share": 25}, "added_cations_1e14_per_cm2": {"Sn": 1.81, "Ta": 5.44}, "method": "Learned potentials made this structure. NEP89 quenched the two films, and PET-MAD relaxed them, and then, with every mass set to 25 u, melted the middle of the stack at 5000 K, held it at 3200 K for 4.5 ps, cooled it to 1400 K in 9 ps and then to 100 K, and relaxed it. r²SCAN at 500 eV (PAW, Γ point, dipole correction) then relaxed it for up to 12 steps, towards 0.12 eV/Å. Atoms tagged 0 stayed where the potentials put them, and those tagged 2 moved as one body. The undoped stacks' and crystalline oxides' values were calculated beforehand in the DFT code, with the same PAW files. A threshold shift is the vacuum step of a blank, which is the same stack with a layer of HfO₂, less this stack's.", "check_against_measurements": "This method missed its check: for six elements, differences between mean shifts were 0.32 V off, where 0.25 was allowed and predicting no change gives 0.44. That supports a large change's direction, and not its size. The other quantities are unchecked. No measured shift was compared for Sn.", "limits": "There is no silicon channel, gate metal or fixed charge, and the layer was put at the interface by hand. The potentials have no explicit long-range electrostatics. PET-MAD's energies favour large dipoles more than r²SCAN's do, so it probably exaggerates differences between layers. The slab's free faces can set its gap. The melt's height is fixed by an assumed volume for each oxide, which the added thickness mostly repeats.", "note": "This is one small glass. Its step scatters from glass to glass by 0.6 to 1.2 V, depending on the layer, so only the mean of many is a prediction. A state's shares are as the DFT code divides it among the atoms, and another division would give other shares.", "zero_of_the_shifts": "The blank only adds HfO₂ to HfO₂, which should shift nothing, yet its vacuum step lies 0.26 ± 0.05 V from that of the stack with no layer, for an unknown cause. So the zero of these shifts is unsure by about that much, and those from the blank were mostly more negative than the measured ones. This layer's mean shift is negative from the blank and positive from the stack with no layer, so the calculation doesn't show which way it moves a threshold.", "threshold_shift_of_all_cells_V": {"mean": -0.155, "standard_error": 0.073, "cells": 118, "mean_from_the_stack_with_no_layer": 0.145}, "r2SCAN": {"vacuum_step_hafnia_less_silica_eV": -1.173, "slab_gap_eV": 3.307, "highest_filled_state_shares": {"Si": 0.0, "O": 0.95, "Hf": 0.05, "Ta": 0.0, "Sn": 0.0}, "lowest_empty_state_shares": {"Si": 0.01, "O": 0.49, "Hf": 0.03, "Ta": 0.21, "Sn": 0.26}, "threshold_shift_V": -0.76, "largest_force_left_eV_per_angstrom": 0.119, "dopants": {"Sn": {"effective_coordination_number": 5.63, "oxygen_bond_angstrom": 2.078, "share_of_its_oxygens_on_Si": 0.4, "share_of_its_oxygens_on_Hf": 0.4}, "Ta": {"effective_coordination_number": 4.98, "oxygen_bond_angstrom": 1.94, "share_of_its_oxygens_on_Si": 0.32, "share_of_its_oxygens_on_Hf": 0.5}}, "Si_O_Si_bridges": 41, "oxygens_on_one_Si": 14, "O_O_bonds": 0}, "structure_from_the_learned_potentials": {"cell_angstrom": [10.5, 10.5, 30.0], "elements": "Si O O O O Si Si O O O Si O Si O O Si Si O Si Si O O O O O O O Si O O Si O O O O O O O Si O Si Si O O Si O Si O O O O Si O O O O Si O O O Si O O Si O O Si O O Si Si Si O Hf Hf O O O O O O O O Hf O Hf O O O O O Hf O Hf O Hf O O O O O Hf Hf O O Hf Hf O O O O O Hf Hf O O O O Hf Hf O O O O Hf Hf O O O O Hf Hf O O Hf Hf O Hf Hf O O O Hf O O Ta Sn O O Ta Ta O O O O O O O Sn Ta O O O O Ta O O O O O Ta", "tags": "000001011011011100101010101100101100001101100101011011011110000110100100221222121111112221212121122121112212111222111122122112111222222112212211111111111111111111111111111", "positions_angstrom": [[2.89, 8.423, 5.95], [7.888, 6.806, 6.298], [8.286, 2.009, 7.276], [9.665, 8.575, 5.802], [4.387, 8.602, 5.374], [3.101, 4.954, 17.598], [6.776, 9.222, 8.831], [4.002, 3.025, 10.051], [10.457, 3.687, 15.484], [8.072, 8.752, 7.967], [9.669, 9.561, 12.418], [0.111, 5.538, 10.666], [1.938, 3.24, 7.017], [7.271, 0.096, 9.644], [10.489, 3.403, 18.938], [9.302, 6.14, 9.974], [1.843, 8.073, 8.491], [3.144, 2.26, 6.537], [7.936, 7.771, 10.88], [1.388, 6.0, 6.492], [6.225, 2.223, 10.69], [4.971, 0.527, 5.785], [9.475, 10.078, 13.94], [1.742, 9.541, 5.592], [7.983, 6.125, 11.004], [8.966, 5.626, 8.486], [9.335, 7.78, 9.986], [9.0, 3.061, 15.774], [0.643, 9.047, 7.95], [0.4, 2.81, 6.713], [10.338, 1.486, 10.376], [2.182, 4.626, 6.254], [4.508, 8.48, 14.096], [7.93, 4.16, 16.209], [7.006, 9.18, 5.54], [5.868, 2.868, 6.229], [1.496, 6.551, 8.023], [10.315, 5.756, 6.194], [1.872, 8.344, 11.685], [2.855, 9.453, 12.338], [8.16, 8.385, 6.373], [7.523, 1.286, 10.736], [8.87, 2.201, 10.574], [10.125, 0.452, 6.322], [8.85, 5.644, 6.863], [1.275, 2.192, 10.724], [0.329, 9.528, 6.412], [2.014, 8.382, 10.057], [4.987, 1.571, 8.288], [0.829, 4.785, 13.113], [2.169, 6.807, 12.066], [9.874, 1.693, 7.294], [10.13, 0.171, 11.308], [4.914, 0.43, 13.3], [2.157, 7.042, 5.514], [6.575, 8.174, 10.054], [3.744, 9.819, 13.659], [2.411, 4.52, 11.061], [8.263, 8.761, 12.109], [5.635, 9.435, 7.704], [4.702, 1.822, 6.696], [6.578, 3.609, 8.59], [3.113, 8.473, 7.567], [1.33, 5.465, 11.742], [8.21, 9.575, 16.926], [1.97, 3.516, 8.602], [2.405, 3.242, 10.117], [10.328, 1.296, 8.779], [8.047, 4.34, 6.399], [5.426, 2.688, 9.384], [7.188, 3.207, 7.121], [5.518, 9.542, 6.091], [3.518, 2.029, 22.798], [0.018, 0.558, 24.191], [1.52, 7.391, 19.143], [7.014, 2.028, 22.802], [5.263, 4.516, 24.568], [5.269, 6.957, 24.619], [5.328, 8.591, 20.966], [5.27, 9.765, 24.564], [7.255, 8.65, 19.006], [4.572, 5.62, 17.231], [8.741, 8.616, 21.018], [3.545, 10.069, 20.345], [5.606, 2.679, 14.68], [10.496, 4.721, 20.487], [0.015, 4.556, 22.611], [0.012, 7.279, 22.806], [0.023, 9.807, 22.607], [8.81, 3.376, 20.916], [1.771, 9.762, 24.562], [4.294, 7.049, 15.428], [3.515, 4.557, 22.612], [3.51, 5.194, 20.653], [0.016, 2.031, 22.805], [7.062, 4.742, 20.485], [1.75, 8.669, 20.921], [3.516, 7.277, 22.808], [8.764, 4.516, 24.566], [1.949, 6.044, 17.679], [7.02, 7.275, 22.799], [1.7, 2.121, 19.267], [5.458, 7.424, 19.107], [3.534, 7.007, 19.476], [1.77, 1.704, 24.614], [3.519, 0.558, 24.189], [5.376, 2.205, 19.265], [8.762, 6.96, 24.626], [5.263, 3.465, 20.879], [2.254, 9.411, 18.535], [0.258, 9.951, 16.253], [3.522, 9.802, 22.607], [7.016, 5.809, 24.195], [8.764, 3.146, 23.093], [8.434, 2.004, 14.62], [4.774, 0.317, 16.529], [5.715, 5.75, 14.847], [9.098, 1.823, 16.915], [7.015, 0.56, 24.193], [8.766, 8.396, 23.09], [8.682, 0.648, 20.567], [1.764, 4.512, 24.567], [8.77, 9.768, 24.558], [5.411, 5.944, 20.609], [8.855, 2.104, 19.147], [1.766, 8.393, 23.09], [6.858, 0.797, 18.627], [0.077, 0.914, 18.961], [7.142, 3.36, 18.997], [5.264, 1.709, 24.621], [5.265, 3.148, 23.093], [5.269, 8.394, 23.092], [1.76, 6.954, 24.62], [7.017, 9.805, 22.61], [0.011, 5.808, 24.196], [6.919, 10.04, 20.505], [1.706, 3.41, 20.932], [1.767, 3.146, 23.091], [3.513, 5.807, 24.198], [8.734, 5.972, 20.937], [8.764, 1.708, 24.62], [7.017, 4.553, 22.611], [0.072, 10.036, 20.477], [2.717, 2.83, 14.257], [5.658, 8.023, 16.879], [6.17, 9.815, 17.252], [5.98, 4.295, 16.068], [5.337, 0.742, 20.787], [0.4, 8.53, 12.332], [8.754, 7.326, 19.539], [6.526, 1.208, 13.882], [1.794, 0.695, 20.743], [10.25, 8.598, 19.038], [1.62, 5.981, 20.683], [4.924, 9.479, 18.77], [6.953, 10.49, 15.203], [2.866, 0.08, 14.839], [2.204, 1.326, 17.065], [3.7, 1.982, 15.868], [1.677, 4.28, 14.748], [3.579, 1.348, 19.177], [2.783, 8.26, 16.2], [10.213, 6.186, 18.983], [7.488, 0.83, 12.3], [9.061, 0.158, 15.726], [7.241, 6.204, 18.909], [2.646, 3.82, 16.535], [3.292, 4.076, 18.98], [5.094, 2.879, 17.196], [2.749, 5.802, 14.854], [2.083, 9.892, 16.683]]}, "structure_after_r2SCAN": {"cell_angstrom": [10.5, 10.5, 30.0], "elements": "Si O O O O Si Si O O O Si O Si O O Si Si O Si Si O O O O O O O Si O O Si O O O O O O O Si O Si Si O O Si O Si O O O O Si O O O O Si O O O Si O O Si O O Si O O Si Si Si O Hf Hf O O O O O O O O Hf O Hf O O O O O Hf O Hf O Hf O O O O O Hf Hf O O Hf Hf O O O O O Hf Hf O O O O Hf Hf O O O O Hf Hf O O O O Hf Hf O O Hf Hf O Hf Hf O O O Hf O O Ta Sn O O Ta Ta O O O O O O O Sn Ta O O O O Ta O O O O O Ta", "tags": "000001011011011100101010101100101100001101100101011011011110000110100100221222121111112221212121122121112212111222111122122112111222222112212211111111111111111111111111111", "positions_angstrom": [[2.89, 8.423, 5.95], [7.888, 6.806, 6.298], [8.286, 2.009, 7.276], [9.665, 8.575, 5.802], [4.387, 8.602, 5.374], [3.063, 4.464, 17.6], [6.776, 9.222, 8.831], [4.012, 3.005, 10.045], [10.427, 3.311, 15.505], [8.072, 8.752, 7.967], [9.684, 9.49, 12.382], [0.041, 5.411, 10.72], [1.938, 3.24, 7.017], [7.284, 0.091, 9.63], [10.46, 2.833, 18.954], [9.285, 6.081, 9.994], [1.843, 8.073, 8.491], [3.144, 2.26, 6.537], [7.927, 7.732, 10.867], [1.388, 6.0, 6.492], [6.241, 2.205, 10.683], [4.971, 0.527, 5.785], [9.556, 10.003, 13.902], [1.742, 9.541, 5.592], [7.948, 6.09, 10.993], [8.966, 5.626, 8.486], [9.342, 7.722, 9.995], [8.977, 2.703, 15.85], [0.643, 9.047, 7.95], [0.4, 2.81, 6.713], [10.346, 1.436, 10.378], [2.182, 4.626, 6.254], [4.52, 8.042, 14.05], [7.908, 3.769, 16.376], [7.006, 9.18, 5.54], [5.868, 2.868, 6.229], [1.496, 6.551, 8.023], [10.315, 5.756, 6.194], [1.851, 8.172, 11.69], [2.899, 9.199, 12.356], [8.16, 8.385, 6.373], [7.528, 1.259, 10.744], [8.889, 2.16, 10.618], [10.125, 0.452, 6.322], [8.85, 5.644, 6.863], [1.3, 2.117, 10.708], [0.329, 9.528, 6.412], [2.021, 8.266, 10.07], [4.987, 1.571, 8.288], [0.802, 4.479, 13.112], [2.058, 6.646, 12.146], [9.874, 1.693, 7.294], [10.141, 0.098, 11.273], [4.986, 0.026, 13.333], [2.157, 7.042, 5.514], [6.58, 8.165, 10.042], [3.812, 9.433, 13.677], [2.391, 4.453, 11.057], [8.26, 8.71, 12.1], [5.635, 9.435, 7.704], [4.702, 1.822, 6.696], [6.578, 3.609, 8.59], [3.113, 8.473, 7.567], [1.26, 5.289, 11.796], [8.201, 9.153, 16.924], [1.97, 3.516, 8.602], [2.411, 3.19, 10.104], [10.328, 1.296, 8.779], [8.047, 4.34, 6.399], [5.44, 2.68, 9.385], [7.188, 3.207, 7.121], [5.518, 9.542, 6.091], [3.475, 1.422, 22.792], [-0.026, -0.049, 24.185], [1.467, 6.824, 19.14], [6.97, 1.421, 22.796], [5.22, 3.909, 24.562], [5.226, 6.35, 24.613], [5.293, 7.996, 20.946], [5.226, 9.158, 24.558], [7.227, 8.06, 18.968], [4.554, 5.155, 17.325], [8.683, 7.999, 21.008], [3.512, 9.492, 20.348], [5.502, 2.243, 14.797], [10.459, 4.143, 20.491], [-0.028, 3.949, 22.605], [-0.031, 6.673, 22.8], [-0.02, 9.2, 22.601], [8.779, 2.778, 20.92], [1.727, 9.156, 24.556], [4.308, 6.608, 15.374], [3.472, 3.95, 22.606], [3.457, 4.626, 20.664], [-0.027, 1.424, 22.799], [7.002, 4.166, 20.484], [1.712, 8.092, 20.907], [3.473, 6.67, 22.802], [8.721, 3.909, 24.56], [1.912, 5.562, 17.608], [6.977, 6.669, 22.794], [1.674, 1.553, 19.287], [5.397, 6.833, 19.046], [3.476, 6.46, 19.482], [1.727, 1.097, 24.608], [3.476, -0.049, 24.183], [5.355, 1.604, 19.284], [8.719, 6.353, 24.62], [5.204, 2.887, 20.865], [2.195, 8.872, 18.518], [0.22, 9.438, 16.208], [3.479, 9.195, 22.601], [6.973, 5.203, 24.189], [8.721, 2.539, 23.087], [8.327, 1.734, 14.682], [4.896, -0.092, 16.535], [5.686, 5.232, 14.909], [9.115, 1.398, 16.923], [6.972, -0.047, 24.188], [8.722, 7.789, 23.084], [8.651, 0.038, 20.582], [1.72, 3.905, 24.561], [8.727, 9.162, 24.553], [5.358, 5.364, 20.569], [8.826, 1.523, 19.2], [1.722, 7.786, 23.084], [6.854, 0.228, 18.654], [0.044, 0.346, 18.966], [7.112, 2.773, 19.025], [5.221, 1.102, 24.615], [5.222, 2.541, 23.087], [5.226, 7.787, 23.086], [1.717, 6.348, 24.614], [6.973, 9.199, 22.604], [-0.032, 5.201, 24.19], [6.877, 9.42, 20.505], [1.671, 2.833, 20.941], [1.724, 2.539, 23.085], [3.47, 5.201, 24.192], [8.684, 5.372, 20.924], [8.721, 1.102, 24.614], [6.974, 3.947, 22.606], [0.04, 9.458, 20.474], [2.63, 2.365, 14.242], [5.646, 7.515, 16.817], [6.183, 9.296, 17.256], [5.947, 3.84, 16.209], [5.314, 0.146, 20.798], [0.386, 8.437, 12.293], [8.708, 6.732, 19.527], [6.556, 0.889, 13.921], [1.756, 0.113, 20.749], [10.201, 8.023, 19.041], [1.568, 5.412, 20.679], [4.916, 8.92, 18.754], [7.052, 10.042, 15.102], [2.948, -0.346, 14.894], [2.213, 0.828, 17.077], [3.693, 1.518, 15.868], [1.661, 3.855, 14.719], [3.549, 0.777, 19.203], [2.788, 7.816, 16.145], [10.174, 5.597, 18.976], [7.469, 0.743, 12.283], [9.048, -0.226, 15.739], [7.19, 5.609, 18.888], [2.696, 3.359, 16.47], [3.15, 3.562, 18.968], [5.036, 2.411, 17.296], [2.767, 5.351, 14.822], [2.03, 9.402, 16.684]]}, "run_times": ["melt and quench of 2 cells with the learned potential PET-MAD, 64 runs (171 atoms): 2,475 to 5,397 s each on 4 vCPUs (AMD EPYC, Intel Xeon).", "r²SCAN relaxation, 128 runs (171 atoms): 139 to 2,448 s each on 16 vCPUs (AMD EPYC, Intel Xeon).", "HSE06 single point, 4 runs (171 atoms): 484 to 1,053 s each on 16 vCPUs (AMD EPYC, Intel Xeon)."]}